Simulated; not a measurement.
{"formula": "PaH2Te", "space_group": "Pmmn", "property": "relaxed structure and formation energy", "method": {"name": "r²SCAN", "program": "dft", "known_error": "On compounds of Pa to Cm in our tests, with or without rVV10, it missed over 50 measured formation enthalpies by 0.07 to 0.08 eV per atom and 147 volumes by 2.2% on average. Its competing phases and elements may have used any of our builds. Put on one zero, their energies agreed within 0.13 meV per atom in nine of ten, but about one magnetic run in fifty ended in another state."}, "notes": ["A learned potential took the relaxation's first steps, and DFT finished it. No distortion of lower symmetry was looked for, except any that an order of spins or orbitals brings, so the crystal may be unstable against one.", "The values with spin–orbit coupling rest on a further run, with no atom moved and the spins started along c. All the others leave it out. With Pa to Cm we haven't tested the coupling's effect on the formation energy against measurement, and it can differ much between functionals and between programs.", "The hull is built from a list of measured and predicted phases of these elements, in the same method. Most of those were relaxed by a learned potential and then loosely by DFT, which in a few left the potential's cell as it was.", "In our tests the cohesive energies of Th to Cm missed by up to 1 eV per atom.", "The formation energy leaves out zero-point energy, which matters with so much hydrogen.", "Our list of phases has no other structure of this formula, so none was compared.", "Few compounds of Pa have been made, so a missing competing phase is likelier than usual.", "A partly filled 5f shell has several states in r²SCAN, and a calculation can end in one that is up to 0.1 eV per atom above the lowest, with another gap and another ranking of the magnetic orders. In our tests, r²SCAN's volumes for metals with moments on uranium, plutonium or americium ran from 6% too small to 15% too large.", "Protactinium has no stable isotope, so this crystal is radioactive.", "r²SCAN can give a metal moments that are too large, or that the real one lacks, and can choose the wrong order."], "caution": "Some of these results are doubtful; see the notes after them.", "values": {"formation_energy_eV_per_atom": -0.755, "energy_above_hull_meV_per_atom": 0, "cohesive_energy_eV_per_atom": 4.08, "band_gap_eV": 0.0, "states_at_fermi_level_per_eV_per_atom": 0.09, "unenhanced_sommerfeld_coefficient_mJ_per_K2_per_mol_of_atoms": 0.21, "density_g_per_cm3": 9.61, "volume_Å3_per_atom": 15.59, "magnetic_order": "ferromagnetic", "kind_of_order_is_decided_in_this_method": false, "net_moment_μB_per_formula_unit": 1.0, "formation_energy_with_spin_orbit_eV_per_atom": -0.754, "band_gap_with_spin_orbit_eV": 0.0, "states_at_fermi_level_with_spin_orbit_per_eV_per_atom": 0.13, "dimensions_of_bonding": 3, "is_polar": false, "nearest_neighbours_Å": {"Pa–H": 2.22, "H–Te": 2.8}, "neighbours": {"Pa": "6 H (2 at 2.22 and 4 at 2.27 Å) and 6 Te (4 at 3.28 and 2 at 3.32 Å) [PaH₆Te₆ icosahedron]", "H": "3 Pa (1 at 2.22 and 2 at 2.27 Å)", "Te": "2 H at 2.80 Å (49° apart) and 6 Pa (4 at 3.28 and 2 at 3.32 Å)"}, "shortest_distances_of_other_pairs_Å": {"Pa–Pa": 3.82}, "lowest_mixture_of_other_formulas": [{"formula": "Pa4H15", "space_group": "I-43d", "share_of_atoms": 0.432, "formation_energy_eV_per_atom": -0.402, "structure_is_by_analogy": true}, {"formula": "PaHTe2", "space_group": "R3m", "share_of_atoms": 0.364, "formation_energy_eV_per_atom": -0.933, "structure_is_from": "OQMD"}, {"formula": "PaHTe", "space_group": "P-6m2", "share_of_atoms": 0.204, "formation_energy_eV_per_atom": -0.841, "structure_is_from": "Alexandria"}], "energy_above_that_mixture_meV_per_atom": -70}, "structure": {"origin_choice": 2, "cell": {"a": 3.893, "b": 6.058, "c": 5.287}, "sites": [["Pa", "2a", 0.25, 0.25, 0.1214], ["H", "4e", 0.25, 0.5589, 0.8965], ["Te", "2b", 0.25, 0.75, 0.3782]], "relaxed_in": "r²SCAN", "before_relaxation": {"source": "a guess, made by putting other elements into another crystal's structure, and relaxing or resizing it with learned potentials", "space_group": "Pmmn", "origin_choice": 2, "cell": {"a": 3.878, "b": 6.044, "c": 5.341}, "sites": [["Pa", "2a", 0.25, 0.25, 0.1243], ["H", "4e", 0.25, 0.5569, 0.8936], ["Te", "2b", 0.25, 0.75, 0.3781]]}}, "notes_on_the_results": {"notes": ["The states at the Fermi level are averaged over about 0.1 eV. Its bands overlap so little that this average may be what gives it most of them, so they and the Sommerfeld coefficient are only rough.", "Through its 6 H and 6 Te, Pa shares faces with 6 Pa, edges with 6 Pa, and corners with 6 Pa.", "The formation energy is relative to tetragonal Pa, H₂ molecules and trigonal Te.", "The relaxed crystal is itself among the listed phases, one built by analogy with a form of ThH₂Te.", "The moments on protactinium are the spins alone, without the orbital moment, which opposes the spin and is usually as large or larger. The real moments on protactinium, and their order, may be quite different, and in many such metals they vanish.", "The magnetic order is undecided, since the lowest states are too close to rank with confidence.", "It has no gap, as the valence and conduction bands overlap, by at least 0.07 eV. DFT can miss strong correlation in the 5f bands of protactinium, so the real states at the Fermi level may be quite different.", "With spin–orbit coupling it has no gap, as the valence and conduction bands, of both spins together, overlap by at least 0.03 eV. Without it there is none, as they overlap by at least 0.07 eV. The two overlaps come from different k-points, so a change in them needn't all be the coupling's.", "Its bands, in r²SCAN, touch or overlap only slightly, and that functional can close a real gap."]}, "run_times": {"relaxation_and_ground_state": ["The learned potential PET-MAD, first guess at the structure, which DFT may not use (8 atoms): 8 s on 4 vCPUs (AMD EPYC).", "r²SCAN single point, 10 runs (8 atoms): from 5 s (72 k-points, spin-polarised) to 16 s (336 k-points, spin-polarised, light settings) on 4 vCPUs, summing to 89 s.", "r²SCAN single point, 11 runs (spin-polarised): from 6 s (16 atoms, 120 k-points, light settings) to 29 s (16 atoms, 140 k-points, light settings) on 16 vCPUs (Intel Xeon), summing to 2.5 min.", "r²SCAN relaxation (8 atoms, 320 k-points, spin-polarised, 7 steps): 18 s on 16 vCPUs (Intel Xeon).", "r²SCAN single point with band energies, 5 runs (8 atoms, 704 k-points, spin-polarised): from 13 s (bands at 23 k-points) to 29 s (bands at 942 k-points) on 16 vCPUs (Intel Xeon), summing to 91 s.", "r²SCAN single point with density of states (8 atoms, 180 k-points, 1,440-point k-mesh for the density of states, spin-polarised): 44 s on 16 vCPUs (Intel Xeon).", "r²SCAN+SOC single point with density of states (8 atoms, 180 k-points, 1,440-point k-mesh for the density of states): 31 s on 16 vCPUs (Intel Xeon).", "r²SCAN+SOC single point with band energies (8 atoms, 180 k-points, bands at 20 k-points): 17 s on 16 vCPUs (Intel Xeon).", "Together these used 1.7 vCPU-hours."]}}